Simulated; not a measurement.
{"formula": "Na2Li2NiF6", "space_group": "P-31m", "property": "band gap", "method": {"name": "HSE06, without phonons or spin–orbit coupling", "program": "dft", "known_error": "In our tests on 44 magnetic insulators of 3d metals, HSE06 missed the measured gap, mostly an edge of absorption, by 0.7 eV on average, and was usually too wide."}, "notes": ["Excitations within a partly filled d shell can absorb light far below this gap.", "The remaining notes are on the crystal's structure and ground state.", "r²SCAN+U can choose the wrong magnetic order, or give one to a crystal that really has none."], "caution": "The crystal's structure or ground state is in some doubt; see the notes after the results.", "structure": {"cell": {"a": 5.054, "c": 5.288}, "sites": [["Na", "2c", "1/3", "2/3", 0], ["Li", "2d", "1/3", "2/3", 0.5], ["Ni", "1b", 0, 0, 0.5], ["F", "6k", 0.3362, 0, 0.2918]], "relaxed_in": "r²SCAN+U (U = 2.4 eV on Ni)", "starting_structure": "a calculated one from the Alexandria database"}, "values": {"band_gap_eV": 6.6, "gap_type": "direct", "valence_top_at": "L", "conduction_bottom_at": "L", "least_direct_gap_eV": 6.6, "sizes_of_the_largest_moments_within_atomic_spheres_μB": {"Ni": 1.77}}, "ground_state": {"method": "r²SCAN+U", "program": "dft", "energy_above_hull_meV_per_atom": 44, "band_gap_eV": 5.51, "magnetic_order": "ferromagnetic", "kind_of_order_is_decided_in_this_method": false}, "notes_on_the_results": {"notes": ["Both edges belong to the minority spin.", "The remaining notes are on the crystal's structure and ground state.", "The magnetic order is undecided, since the lowest states are too close to rank with confidence.", "The gap depends on the order: in r²SCAN+U and on the same k-points, another state, with opposed spins and no net moment, has a gap that is 0.06 eV wider."]}, "run_times": {"this_property": ["HSE06 single point with band energies (11 atoms, 4×4×4 k-mesh, bands at 1 k-point, spin-polarised): 24 s on 16 vCPUs (Intel Xeon)."]}}